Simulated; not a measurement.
{"formula": "CrPd12Pt3", "space_group": "P4/mmm", "property": "relaxed structure and formation energy", "method": {"name": "r²SCAN", "program": "dft", "known_error": "On magnetic metals in our tests, it missed measured formation enthalpies by 0.08 eV per atom and volumes by 2% on average. Its competing phases and elements may have used any of our builds. Put on one zero, their energies agreed within 0.13 meV per atom in nine of ten, but about one magnetic run in fifty ended in another state."}, "notes": ["A learned potential took the relaxation's first steps, and DFT finished it. No distortion of lower symmetry was looked for, except any that an order of spins or orbitals brings, so the crystal may be unstable against one.", "The values with spin–orbit coupling rest on a further run, with no atom moved and the spins started along c. All the others leave it out.", "The hull is built from a list of measured and predicted phases of these elements, in the same method. Most of those were relaxed by a learned potential and then loosely by DFT, which in a few left the potential's cell as it was.", "In our tests the cohesive energies of 22 transition metals missed by 0.4 eV per atom on average, and a compound carries its elements' errors in proportion.", "The states at the Fermi level are averaged over about 0.1 eV.", "A label such as Pd1 counts that element's sites, in the structure's order.", "The formation energy is relative to antiferromagnetic bcc Cr, fcc Pd (ferromagnetic in r²SCAN, unlike the real metal; the moments lower that metal by about 10 meV per Pd atom) and fcc Pt.", "Our list of phases has no other structure of this formula, so none was compared.", "r²SCAN puts the magnetic metals Cr, Fe and Co too low in energy beside many of their compounds, so one that has been made can seem unstable, most of all where that element is among its competing phases. In our tests, the formation energies of CoSb, Co₂P, Zr₂Co, HfCo₂, FeGe, FeSi and Cr₃Si lay about 0.1 to 0.2 eV per atom above measured ones, but those of Pt's alloys with Cr or Fe (CrPt₃, FePt, FePt₃ and Fe₃Pt) lay about as far below.", "r²SCAN can give a metal moments that are too large, or that the real one lacks, and can choose the wrong order."], "caution": "Some of these results are doubtful; see the notes after them.", "structure": {"cell": {"a": 3.901, "c": 15.697}, "sites": [["Cr", "1a", 0, 0, 0], ["Pd", "1c", 0.5, 0.5, 0], ["Pd", "1d", 0.5, 0.5, 0.5], ["Pd", "2h", 0.5, 0.5, 0.2481], ["Pd", "4i", 0, 0.5, 0.1221], ["Pd", "4i", 0, 0.5, 0.3746], ["Pt", "1b", 0, 0, 0.5], ["Pt", "2g", 0, 0, 0.2493]], "relaxed_in": "r²SCAN", "before_relaxation": {"source": "a calculated one from the Alexandria database", "space_group": "P4/mmm", "cell": {"a": 3.942, "c": 15.805}, "sites": [["Cr", "1a", 0, 0, 0], ["Pd", "1c", 0.5, 0.5, 0], ["Pd", "1d", 0.5, 0.5, 0.5], ["Pd", "2h", 0.5, 0.5, 0.2472], ["Pd", "4i", 0, 0.5, 0.1209], ["Pd", "4i", 0, 0.5, 0.3744], ["Pt", "1b", 0, 0, 0.5], ["Pt", "2g", 0, 0, 0.2492]]}}, "values": {"formation_energy_eV_per_atom": -0.053, "energy_above_hull_meV_per_atom": 33, "cohesive_energy_eV_per_atom": 4.41, "band_gap_eV": 0.0, "states_at_fermi_level_per_eV_per_atom": 1.34, "unenhanced_sommerfeld_coefficient_mJ_per_K2_per_mol_of_atoms": 3.15, "density_g_per_cm3": 13.31, "volume_Å3_per_atom": 14.93, "magnetic_order": "ferrimagnetic", "kind_of_order_is_decided_in_this_method": false, "net_moment_μB_per_formula_unit": 0.76, "formation_energy_with_spin_orbit_eV_per_atom": -0.057, "band_gap_with_spin_orbit_eV": 0.0, "states_at_fermi_level_with_spin_orbit_per_eV_per_atom": 1.36, "dimensions_of_bonding": 3, "is_polar": false, "nearest_neighbours_Å": {"Cr–Pd": 2.73, "Pd–Pd": 2.73, "Pd–Pt": 2.76}, "neighbours": {"Cr": "12 Pd (8 at 2.73 and 4 at 2.76 Å) [cuboctahedron]", "Pd1": "8 Pd at 2.73 Å and 4 Cr at 2.76 Å [cuboctahedron]", "Pd2, Pd3 and Pd5": "4 Pt at 2.76 to 2.77 Å and 8 Pd at 2.76 to 2.78 Å [cuboctahedron]", "Pd4": "2 Cr at 2.73 Å, 8 Pd (2 at 2.73, 4 at 2.76 and 2 at 2.78 Å) and 2 Pt at 2.79 Å [cuboctahedron]", "Pt1 and Pt2": "12 Pd at 2.76 to 2.79 Å [cuboctahedron]"}, "shortest_distances_of_other_pairs_Å": {"Cr–Cr": 3.9, "Pt–Pt": 3.9, "Cr–Pt": 3.91}, "lowest_mixture_of_other_formulas": [{"formula": "CrPd4Pt3", "space_group": "Immm", "share_of_atoms": 0.5, "formation_energy_eV_per_atom": -0.171, "structure_is_by_analogy": true}, {"formula": "Pd", "share_of_atoms": 0.5}], "energy_above_that_mixture_meV_per_atom": 33}, "notes_on_the_results": {"notes": ["The magnetic order is undecided, since the lowest states are too close to rank with confidence."]}, "run_times": {"relaxation_and_ground_state": ["The learned potential PET-OMat, first guess at the structure, which DFT may not use (16 atoms): 12 s on 4 vCPUs (AMD EPYC).", "r²SCAN single point (16 atoms, 32 k-points, spin-polarised): 11 min on 4 vCPUs (Intel Xeon).", "r²SCAN single point (16 atoms, 243 k-points, spin-polarised, light settings): 3.1 min on 16 vCPUs (Intel Xeon).", "r²SCAN relaxation, 6 runs (spin-polarised): from 20 s (16 atoms, 196 k-points, 4 steps) to 3.2 min (32 atoms, 576 k-points, 4 steps) on 16 vCPUs (Intel Xeon), summing to 10 min.", "r²SCAN single point, 11 runs (spin-polarised): from 12 s (16 atoms, 243 k-points, light settings) to 1.9 min (32 atoms, 576 k-points) on 16 vCPUs (Intel Xeon), summing to 8.9 min.", "r²SCAN single point, 2 runs (16 atoms, spin-polarised, light settings): 78 s (196 k-points) and 83 s (200 k-points) on 4 vCPUs (Intel Xeon).", "r²SCAN single point with band energies (16 atoms, 1,152 k-points, bands at 111 k-points, spin-polarised): 2.5 min on 16 vCPUs (Intel Xeon).", "r²SCAN single point with density of states (16 atoms, 98 k-points, 784-point k-mesh for the density of states, spin-polarised): 39 s on 16 vCPUs (Intel Xeon).", "r²SCAN+SOC single point with density of states (16 atoms, 98 k-points, 784-point k-mesh for the density of states): 48 s on 16 vCPUs (AMD EPYC).", "Together these used 8.0 vCPU-hours."]}}